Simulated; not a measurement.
{"formula": "BaAg2In2", "space_group": "I4/mmm", "property": "optical response and colour of a metal", "method": {"name": "r²SCAN", "program": "dft", "known_error": "In our tests on 21 metals, its reflectance near 633 nm missed the measured one by 4 percentage points in the median, but by 19 to 28 in copper, TiN and AuAl₂, and in an earlier test by 38 in VN."}, "notes": ["The spectrum is that of independent particles, without local fields or spin–orbit coupling. The free electrons' damping isn't calculated, but taken as 0.1 eV. The transitions between bands are smeared by 0.1 eV, and their lifetimes, which would smooth peaks and dips, are left out.", "A reflectance is a flat surface's at normal incidence, and the colour is that of its mirror reflection in daylight. They and ε are means over polarisations. The film is free-standing and has that mean ε, and the sunlight is AM1.5G. The sphere is far smaller than the wavelength, and a value for a range is a mean over photon energy.", "r²SCAN puts the filled d bands of Ag too high, so any transitions from them begin too low, in a true metal by some tenths of an eV.", "The lowest plasmon is taken as the first energy at which ε₁ rises through zero with an ε₂ under 2, or under 5 if that zero is sharp. The strongest peak of energy loss can lie far higher. Over 8 eV ε₁ often grazes zero, so the plasmon can be many eV wide, and another zero could have counted. Its energy hasn't been tested against measurement."], "caution": "The crystal's structure or ground state is in some doubt; see the notes after the results.", "structure": {"cell": {"a": 4.723, "c": 12.114}, "sites": [["Ba", "2a", 0, 0, 0], ["Ag", "4e", 0, 0, 0.3833], ["In", "4d", 0, 0.5, 0.25]], "relaxed_in": "r²SCAN", "starting_structure": "a calculated one from the Open Quantum Materials Database"}, "values": {"unscreened_plasma_energy_of_free_electrons_eV": 5.35, "least_unscreened_plasma_energy_over_polarisations_eV": 3.82, "polarisation_of_plasmon_and_onset": "across c", "lowest_plasmon_eV": 9.52, "interband_onset_eV": null, "reflectance_percent": {"450 nm": 54, "550 nm": 72, "633 nm": 76, "650 nm": 76}, "permittivity_at_633_nm": {"ε1": -15, "ε2": 11}, "interband_ε2": {"0.5 eV": 34, "0.75 eV": 26, "1 eV": 35, "1.25 eV": 38, "1.5 eV": 25, "2 eV": 9.6, "3 eV": 4.7, "5 eV": 4.6}, "plasmonic_quality_−ε1/ε2_at_633_nm": 1.4, "colour_CIELAB": {"L*": 88, "a*": -1, "b*": 15, "C*": 15}, "sunlight_absorbed_by_an_opaque_piece_percent": 30, "daylight_through_a_10_nm_film_percent": 42, "width_of_hyperbolic_range_eV": 0.0, "absorption_of_a_small_sphere_in_water_um2_per_um3": {"400 to 700 nm": 30, "700 to 1350 nm": 3.6}, "mean_interband_ε2_from_800_to_2500_nm": 32}, "ground_state": {"method": "r²SCAN", "program": "dft", "energy_above_hull_meV_per_atom": 53, "magnetic_order": "none"}, "notes_on_the_results": {"notes": ["The free electrons' plasma energy is 5.35 eV (6.0 across c and 3.8 along c). The plasmon is given for light polarised across c, where the crystal conducts best. With the transitions between bands, the lowest plasmon lies at 9.52 eV, where that polarisation's ε₁ rises through zero and ε₂, with the free electrons' part, is 0.96. By axis, the lowest plasmons are: none under 8 eV across c and 2.60 eV (a zero at 0.78 eV is too damped) along c.", "Up to 8 eV, the mean ε₂ of the transitions between bands has local peaks of 39 at 1.2 eV and 7.4 at 3.6 eV. For light polarised across c, the ε₂ of the transitions between bands is already over 1 at 0.3 eV, the lowest energy that is looked at, so no onset is given. A clear window, in which it stays under 1 just above the plasmon, is looked for only where the plasmon lies under 5 eV.", "At 633 nm, depending on the polarisation, it reflects 79% across c and 70% along c, a contrast of 10 points by the unrounded values.", "The absorption of a small sphere of it in water has no strong, clear peak between 0.5 and 5 eV, but rises to 90 μm² per μm³ by 5 eV. The sphere's plasmon needs ε₁ near −3.5 and a small ε₂.", "From 2.61 eV to 3.67 eV, ε₁ is negative for one polarisation and positive for another, and that is the widest of several such stretches. But to count as hyperbolic it has to be larger in size than ε₂ in both, and no such range is 0.05 eV wide. Within that stretch it comes nearest at 2.96 eV, where ε is −4.2 + 3.8i across c and 4.7 + 6.1i along c.", "The remaining notes are on the crystal's structure and ground state.", "Another structure of this formula, one built by analogy with a form of BaAu₂In₂, in space group Pnma, lies 23 meV per atom below the crystal."]}, "run_times": {"this_property": ["r²SCAN single point with independent-particle optics (5 atoms, 512 k-points, 82 bands, k·p interpolation between the k-points): 42 s on 4 vCPUs (AMD EPYC)."]}}